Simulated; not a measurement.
{"formula": "RbK3As2O5", "space_group": "Cm", "property": "spin–orbit splittings at the band edges", "method": {"name": "r²SCAN with spin–orbit coupling", "program": "dft", "known_error": "In our tests on 11 semiconductors with no atom heavier than tellurium, r²SCAN's split-off energies were typically 5% under the measured ones (in Carrier and Wei, arXiv:cond-mat/0403409), while its gaps are usually too narrow, and its spin splittings have had only one test against measurement (Sakano et al., arXiv:1205.3005)."}, "notes": ["The bands, and so the gap, were made self-consistent with spin–orbit coupling, with no atom moved.", "Coordinates of k are in the reciprocal axes of the conventional cell.", "The remaining notes are on the crystal's structure and ground state.", "The gap in r²SCAN is typically 20 to 30% too narrow, by our tests."], "structure": {"cell": {"a": 9.362, "b": 6.345, "c": 7.441, "beta": 99.36}, "sites": [["Rb", "2a", 0, 0, 0], ["K", "2a", 0.0037, 0, 0.5081], ["K", "2a", 0.3313, 0, 0.3548], ["K", "2a", 0.6614, 0, 0.6481], ["As", "2a", 0.3669, 0, 0.8371], ["As", "2a", 0.6591, 0, 0.1976], ["O", "2a", 0.5588, 0, 0.9627], ["O", "4b", 0.0869, 0.2868, 0.2973], ["O", "4b", 0.3825, 0.2124, 0.6959]], "relaxed_in": "r²SCAN", "starting_structure": "a calculated one from the Open Quantum Materials Database"}, "values": {"r²SCAN_gap_without_the_coupling_eV": 3.75, "r²SCAN_gap_with_the_coupling_eV": 3.75, "valence_top_at": "zone-boundary point k = (1, 0, 0)", "conduction_bottom_at": "Γ", "valence_spin_splitting_meV": 0, "valence_spin_splitting_coefficient_α_eV_Å": "under 0.05", "conduction_spin_splitting_meV": 0, "conduction_spin_splitting_coefficient_α_eV_Å": "under 0.05"}, "ground_state": {"method": "r²SCAN", "program": "dft", "energy_above_hull_meV_per_atom": 27, "magnetic_order": "none"}, "notes_on_the_results": {"notes": ["Without the coupling, neither edge is a threefold level that lies clear of the other bands, so no split-off energy is given.", "Spins at the valence edge: the band's two branches lie within 1 meV of each other. Near the zone-boundary point k = (1, 0, 0) they have no splitting that is linear in k, or one with a coefficient under 0.05 eV Å. The fit gives about 0.008, which is too small to be resolved here.", "Spins at the conduction edge: the band's two branches lie within 1 meV of each other. Near Γ they have no splitting that is linear in k, or one with a coefficient under 0.05 eV Å. The fit gives about 0.022, which is too small to be resolved here."]}, "run_times": {"this_property": ["r²SCAN+SOC single point with band energies (11 atoms, 48 k-points, with a search for the band edges over many further k-points): 20 s on 16 vCPUs (AMD EPYC)."]}}